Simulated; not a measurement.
{"formula": "YSc4Rh2", "space_group": "P2_1/m", "property": "relaxed structure and formation energy", "method": {"name": "r²SCAN", "program": "dft", "known_error": "On alloys and other crystals with few anions or none in our tests, it missed measured formation enthalpies by 0.05 eV per atom and volumes by 1.5% on average. Its competing phases and elements may have used any of our builds. Put on one zero, their energies agreed within 0.13 meV per atom in nine of ten, but about one magnetic run in fifty ended in another state."}, "notes": ["A learned potential took the relaxation's first steps, and DFT finished it. No distortion of lower symmetry was looked for, except any that an order of spins or orbitals brings, so the crystal may be unstable against one.", "The hull is built from a list of measured and predicted phases of these elements, in the same method. Most of those were relaxed by a learned potential and then loosely by DFT, which in a few left the potential's cell as it was.", "In our tests the cohesive energies of 22 transition metals missed by 0.4 eV per atom on average, and a compound carries its elements' errors in proportion.", "The states at the Fermi level are averaged over about 0.1 eV.", "A label such as Sc1 counts that element's sites, in the structure's order.", "The formation energy is relative to hcp Y (ferromagnetic in r²SCAN, unlike the real metal; the moments lower that metal by about 40 meV per Y atom), hcp Sc (ferromagnetic in r²SCAN, unlike the real metal; the moments lower that metal by about 40 meV per Sc atom) and fcc Rh.", "Our list of phases has no other structure of this formula, so none was compared."], "caution": "Some of these results are doubtful; see the notes after them.", "values": {"formation_energy_eV_per_atom": -0.543, "energy_above_hull_meV_per_atom": 90, "cohesive_energy_eV_per_atom": 4.99, "band_gap_eV": 0.0, "states_at_fermi_level_per_eV_per_atom": 0.99, "unenhanced_sommerfeld_coefficient_mJ_per_K2_per_mol_of_atoms": 2.33, "density_g_per_cm3": 5.14, "volume_Å3_per_atom": 21.92, "magnetic_order": "ferromagnetic", "kind_of_order_is_decided_in_this_method": false, "net_moment_μB_per_formula_unit": 0.5, "dimensions_of_bonding": 3, "is_polar": false, "nearest_neighbours_Å": {"Sc–Rh": 2.61, "Y–Rh": 2.79}, "neighbours": {"Y": "4 Rh (1 at 2.79, 2 at 3.12 and 1 at 3.32 Å) and 8 Sc at 3.24 to 3.70 Å", "Sc1": "2 Rh at 2.66 and 2.76 Å (119° apart), 1 Y at 3.34 Å and 9 Sc at 3.38 to 3.61 Å", "Sc2": "4 Rh (1 at 2.61, 1 at 2.68 and 2 at 3.09 Å, the nearest two 102° apart), 7 Sc at 3.18 to 3.61 Å and 3 Y (1 at 3.24 and 2 at 3.70 Å)", "Sc3": "4 Rh at 2.75 to 2.89 Å, 7 Sc at 2.97 to 3.53 Å and 2 Y at 3.39 and 3.50 Å", "Rh1": "6 Sc at 2.61 to 2.83 Å and 3 Y (2 at 3.12 and 1 at 3.32 Å)", "Rh2": "8 Sc at 2.66 to 3.09 Å and 1 Y at 2.79 Å"}, "shortest_distances_of_other_pairs_Å": {"Rh–Rh": 3.5, "Y–Y": 3.81}, "lowest_mixture_of_other_formulas": [{"formula": "Sc11Rh4", "space_group": "Fm-3m", "share_of_atoms": 0.612, "formation_energy_eV_per_atom": -0.601, "structure_is_by_analogy": true}, {"formula": "YScRh", "space_group": "Pnma", "share_of_atoms": 0.367, "formation_energy_eV_per_atom": -0.72, "structure_is_by_analogy": true}, {"formula": "Y", "share_of_atoms": 0.02}], "energy_above_that_mixture_meV_per_atom": 90}, "structure": {"cell": {"a": 7.289, "b": 5.949, "c": 7.685, "beta": 112.94}, "sites": [["Y", "2e", 0.0123, 0.25, 0.1595], ["Sc", "2e", 0.3882, 0.25, 0.0145], ["Sc", "2e", 0.661, 0.25, 0.7398], ["Sc", "4f", 0.242, 0.4997, 0.5868], ["Rh", "2e", 0.0136, 0.25, 0.7278], ["Rh", "2e", 0.4222, 0.25, 0.372]], "relaxed_in": "r²SCAN", "before_relaxation": {"source": "a calculated one from the Alexandria database", "space_group": "P2_1/m", "cell": {"a": 7.394, "b": 5.907, "c": 7.612, "beta": 112.54}, "sites": [["Y", "2e", 0.0139, 0.25, 0.1582], ["Sc", "2e", 0.39, 0.25, 0.0139], ["Sc", "2e", 0.6565, 0.25, 0.7426], ["Sc", "4f", 0.242, 0.5003, 0.5898], ["Rh", "2e", 0.0102, 0.25, 0.7323], ["Rh", "2e", 0.4214, 0.25, 0.3724]]}}, "notes_on_the_results": {"notes": ["The magnetic order is undecided, since the lowest states are too close to rank with confidence. DFT often gives a metal weak moments that the real one lacks, so this one's may not be real."]}, "run_times": {"relaxation_and_ground_state": ["The learned potential PET-MAD, first guess at the structure, which DFT may not use (14 atoms): 13 s on 4 vCPUs (AMD EPYC).", "r²SCAN single point (14 atoms, 36 k-points, spin-polarised): 31 s on 4 vCPUs (AMD EPYC).", "r²SCAN single point, 13 runs (14 atoms): from 12 s (294 k-points) to 59 s (294 k-points, spin-polarised) on 16 vCPUs (AMD EPYC), summing to 6.4 min.", "r²SCAN relaxation, 2 runs (14 atoms, 120 k-points, spin-polarised, 8 steps): 96 s each on 16 vCPUs (AMD EPYC).", "r²SCAN single point with band energies (14 atoms, 294 k-points, bands at 227 k-points, spin-polarised): 63 s on 16 vCPUs (AMD EPYC).", "Together these used 2.9 vCPU-hours."]}}